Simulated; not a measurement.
{"title": "The residual resistivity of Ti (hcp) with O between the sites, 3.1 for each 100 of all its sites", "composition, at.%": {"Ti": 97.0, "O": 3.0}, "the perfect crystal": "Ti (hcp), P6_3/mmc (194)", "series": ["The residual resistivity of Ti (hcp) with O between the sites", "The residual resistivity of Ti (hcp) with defects, about 3 for each 100 of all the crystal's sites", "The residual resistivity of conductors with O between the sites, about 3 for each 100 of all the crystal's sites"], "method": "The Kubo–Greenwood formula, summed by our own script on the levels and velocities of plane-wave PAW DFT in VASP 6.6.1, in r²SCAN, PBEsol and LDA, all on structures that PBEsol relaxed at 520 eV on 2×2×2 k-points. Each method has one self-consistent run on each cell, on 8 other inequivalent k-points, at 400 eV, with a Gaussian smearing of 0.1 eV and the PBE PAW datasets O and Ti_pv. The runs have no spin, and no moments were tried. A periodic cell conducts perfectly by itself, so each one's conductivity, as a mean over directions, was summed with an added scattering rate η of 0.1 to 0.5 eV (a Lorentzian's half width), and fitted to 1/(ρ + aη) + cη. The result is the cells' mean ρ, and the extrapolation is our own. The atoms are at rest, so it leaves out phonons, as well as grain boundaries, surfaces, spin–orbit coupling and localisation beyond the cell.", "structures found by": "Three supercells of different shapes each had 192 Ti sites. In each, 6 O atoms were put at random, but at least 2.45 Å apart, on images of one place. That place is the lowest that the learned potential PET-MAD found for a lone one, by relaxing it from 4 holes and points between neighbours. Each cell was shaken and relaxed on PET-MAD, and PBEsol then relaxed its atoms and its cell. The disorder is frozen in, and wasn't annealed. We didn't calculate whether the crystal would hold so much, or would hold it in this form, so a real film may instead have other defects, clusters or a second phase.", "our tests": "We compared about 680 of our results with about 3 defects for each 100 sites, in PBEsol, with the dilute limit by another method and program, which they needn't match exactly. In hosts with ample carriers, about 530 defects with no spin gave a median of 0.99 times that limit, with four fifths between 0.78 and 1.22 times, and all between 0.3 and 2.5. Another 70 weak scatterers, whose limit is under 5 µΩ·cm, gave 0.8 to 2.3 times, and 34 that were run with spin 0.2 to 1.9. In semimetals and other hosts with few carriers, 46 gave 0.1 to 3.3 times. That leaves out the cases that we call unresolved and ten whose guests lay in another place, and no larger amount was compared. The functionals share these errors, so their spread is no bound on them.", "lab check": "This method narrowly passed its lab check on crystals. r²SCAN (or PBEsol, for three with moments) was off by a factor of 1.32 on average, where our limit for passing is 1.35, against the measured residual resistivities of 21 crystals with 2 to 26% of vacancies or solutes. It gave 0.6 to 1.3 times the measured value, but 3.5 times for one nitride whose perfect crystal is unstable. It put in the right order all ten pairs that differ only in amount, and whose measured values differ by over 20%. None had interstitials or exchanged atoms, and none was of NiAl, TiN, Ru, Mo, Rh or Ir.", "doubts": ["The perfect crystal should give zero, but gives 4.4 µΩ·cm in r²SCAN, 6.5 µΩ·cm in PBEsol and 6.9 µΩ·cm in LDA, as the fit can take low transitions between a crystal's own bands for scattering. This value may be too high by about as much.", "Some of these results are doubtful; see the notes after them."], "the methods' range, as % of their mean": 12, "each element's rough share of the states at the Fermi level within the atoms' spheres, in r²SCAN, %": {"Ti": 100, "O": 0}, "the first cell": {"vectors, Å": [[11.618, 0.004, 9.227], [-5.817, -10.05, 9.233], [5.809, -10.044, -9.231]], "atoms, Å": [["O", 5.8, -15.06, 11.55], ["O", 11.63, -10.03, -0.01], ["O", 4.35, -12.56, 2.3], ["O", 1.45, -2.51, 2.31], ["O", 10.15, -12.57, 2.32], ["O", 1.45, -12.56, 6.92], ["Ti", 1.44, -15.91, 1.14], ["Ti", 2.91, -16.74, 3.46], ["Ti", 0.0, -13.4, 1.14], ["Ti", 1.42, -14.26, 3.49], ["Ti", -0.01, -13.4, 5.73], ["Ti", 1.45, -14.24, 8.11], ["Ti", -1.48, -10.88, 5.75], ["Ti", -0.01, -11.72, 8.12], ["Ti", -2.91, -8.38, 5.77], ["Ti", -1.46, -9.2, 8.09], ["Ti", 2.89, -18.42, 1.14], ["Ti", 4.35, -19.26, 3.47], ["Ti", 4.35, -15.92, 5.76], ["Ti", 5.81, -16.73, 8.06], ["Ti", 2.9, -13.41, 1.11], ["Ti", 4.36, -14.24, 3.49], ["Ti", 2.89, -13.41, 5.72], ["Ti", 4.36, -14.23, 8.11], ["Ti", 1.43, -10.88, 1.13], ["Ti", 2.91, -11.71, 3.5], ["Ti", 1.43, -10.88, 5.74], ["Ti", 2.9, -11.71, 8.11], ["Ti", 1.45, -10.88, 10.38], ["Ti", 2.9, -11.71, 12.7], ["Ti", -0.01, -8.37, 1.15], ["Ti", 1.45, -9.2, 3.46], ["Ti", -0.01, -8.38, 5.76], ["Ti", 1.44, -9.19, 8.1], ["Ti", -0.01, -8.37, 10.39], ["Ti", 1.44, -9.21, 12.69], ["Ti", -1.46, -5.87, 5.76], ["Ti", -0.01, -6.7, 8.07], ["Ti", 4.35, -15.93, 1.13], ["Ti", 5.8, -16.75, 3.47], ["Ti", 2.9, -13.4, -3.45], ["Ti", 4.35, -14.24, -1.15], ["Ti", 7.26, -15.91, 5.77], ["Ti", 8.72, -16.75, 8.06], ["Ti", 5.81, -13.4, 1.11], ["Ti", 7.25, -14.25, 3.5], ["Ti", 5.81, -13.41, 5.76], ["Ti", 7.27, -14.21, 8.09], ["Ti", 5.8, -13.38, 10.35], ["Ti", 7.26, -14.21, 12.73], ["Ti", 4.34, -10.88, -3.45], ["Ti", 5.81, -11.71, -1.15], ["Ti", 4.35, -10.88, 1.12], ["Ti", 5.81, -11.71, 3.5], ["Ti", 4.37, -10.86, 5.74], ["Ti", 5.8, -11.7, 8.08], ["Ti", 4.36, -10.88, 10.38], ["Ti", 5.8, -11.69, 12.72], ["Ti", 2.9, -8.38, -3.46], ["Ti", 4.36, -9.19, -1.16], ["Ti", 2.91, -8.37, 1.14], ["Ti", 4.35, -9.17, 3.48], ["Ti", 2.89, -8.38, 5.76], ["Ti", 4.36, -9.2, 8.09], ["Ti", 2.9, -8.38, 10.38], ["Ti", 4.35, -9.2, 12.69], ["Ti", 8.71, -18.42, 5.76], ["Ti", 10.16, -19.24, 8.07], ["Ti", 1.45, -5.88, 1.12], ["Ti", 2.9, -6.69, 3.46], ["Ti", 1.44, -5.88, 5.77], ["Ti", 2.9, -6.69, 8.07], ["Ti", 7.25, -15.91, 1.14], ["Ti", 8.71, -16.74, 3.46], ["Ti", -0.01, -3.35, 1.12], ["Ti", 1.45, -4.19, 3.5], ["Ti", 5.79, -13.4, -3.47], ["Ti", 7.26, -14.24, -1.17], ["Ti", 10.16, -15.91, 10.37], ["Ti", -0.02, -16.75, 3.45], ["Ti", 8.7, -13.4, 5.77], ["Ti", 10.16, -14.23, 8.07], ["Ti", 8.73, -13.38, 10.36], ["Ti", -1.47, -14.23, 3.46], ["Ti", 7.26, -10.86, 1.11], ["Ti", 8.7, -11.71, 3.51], ["Ti", 7.26, -10.88, 5.79], ["Ti", 8.71, -11.71, 8.08], ["Ti", 7.25, -10.88, 10.38], ["Ti", 8.71, -11.72, 12.7], ["Ti", 7.26, -10.89, 15.0], ["Ti", -2.9, -11.7, 8.1], ["Ti", 5.79, -8.37, -3.47], ["Ti", 7.26, -9.19, -1.17], ["Ti", 5.8, -8.37, 1.14], ["Ti", 7.25, -9.21, 3.48], ["Ti", 5.81, -8.37, 5.77], ["Ti", 7.26, -9.2, 8.08], ["Ti", 5.81, -8.38, 10.39], ["Ti", 7.27, -9.2, 12.7], ["Ti", 5.8, -8.38, 14.99], ["Ti", -4.36, -9.2, 8.07], ["Ti", 4.36, -5.86, -3.47], ["Ti", 5.81, -6.69, -1.15], ["Ti", 4.36, -5.87, 1.14], ["Ti", 5.81, -6.69, 3.46], ["Ti", 4.35, -5.88, 5.76], ["Ti", 5.81, -6.7, 8.08], ["Ti", 4.35, -5.89, 10.36], ["Ti", 5.8, -6.69, 12.69], ["Ti", 10.16, -15.92, 5.77], ["Ti", 11.62, -16.74, 8.07], ["Ti", -2.9, -13.4, 5.77], ["Ti", 4.35, -4.2, -1.14], ["Ti", 2.9, -3.35, 1.12], ["Ti", 4.38, -4.19, 3.48], ["Ti", 2.91, -3.37, 5.76], ["Ti", 4.36, -4.2, 8.07], ["Ti", 8.7, -13.42, 1.12], ["Ti", 10.16, -14.24, 3.51], ["Ti", 1.45, -0.83, 1.12], ["Ti", 2.91, -1.67, 3.5], ["Ti", 7.25, -10.87, -3.47], ["Ti", 8.69, -11.72, -1.16], ["Ti", 0.0, -18.42, 1.14], ["Ti", 7.26, -9.18, -5.75], ["Ti", 11.63, -13.4, 5.76], ["Ti", 1.44, -14.24, -1.16], ["Ti", 10.2, -10.91, 1.15], ["Ti", 11.63, -11.73, 3.49], ["Ti", 10.16, -10.87, 5.76], ["Ti", 11.6, -11.72, 8.08], ["Ti", 10.16, -10.88, 10.38], ["Ti", -0.02, -11.71, 3.47], ["Ti", 8.71, -8.37, -3.47], ["Ti", 10.16, -9.19, -1.19], ["Ti", 8.69, -8.36, 1.17], ["Ti", 10.16, -9.18, 3.47], ["Ti", 8.71, -8.38, 5.77], ["Ti", 10.17, -9.21, 8.08], ["Ti", 8.71, -8.38, 10.38], ["Ti", -1.45, -9.2, 3.46], ["Ti", 1.44, -15.94, 5.74], ["Ti", 8.7, -6.7, -1.16], ["Ti", 7.26, -5.87, 1.15], ["Ti", 8.7, -6.7, 3.48], ["Ti", 7.25, -5.86, 5.76], ["Ti", 8.71, -6.7, 8.07], ["Ti", 7.27, -5.87, 10.37], ["Ti", 8.72, -6.7, 12.69], ["Ti", 13.07, -15.92, 5.76], ["Ti", 2.9, -16.74, -1.16], ["Ti", 5.79, -3.37, 1.14], ["Ti", 7.27, -4.17, 3.47], ["Ti", 5.81, -3.36, 5.75], ["Ti", 7.27, -4.2, 8.06], ["Ti", 11.61, -13.43, 1.13], ["Ti", 13.09, -14.24, 3.48], ["Ti", -1.45, -10.87, 10.38], ["Ti", 5.81, -1.67, 3.47], ["Ti", 10.16, -10.89, -3.45], ["Ti", 11.64, -11.72, -1.19], ["Ti", 13.07, -10.88, 5.78], ["Ti", 2.88, -11.71, -1.14], ["Ti", 11.63, -8.36, 1.18], ["Ti", 13.08, -9.2, 3.47], ["Ti", 11.62, -8.38, 5.78], ["Ti", 1.45, -9.2, -1.15], ["Ti", 10.16, -5.86, 1.13], ["Ti", 11.62, -6.68, 3.51], ["Ti", 10.14, -5.87, 5.76], ["Ti", 11.61, -6.69, 8.08], ["Ti", 10.16, -5.86, 10.37], ["Ti", 0.0, -6.69, 3.47], ["Ti", 2.89, -13.39, 10.36], ["Ti", 10.16, -4.17, 3.5], ["Ti", 8.7, -3.35, 5.77], ["Ti", 10.16, -4.19, 8.07], ["Ti", 8.71, -3.35, 10.38], ["Ti", -1.47, -4.19, 3.48], ["Ti", 7.27, -0.85, 5.77], ["Ti", 8.74, -1.68, 8.05], ["Ti", 13.09, -10.88, 1.18], ["Ti", 14.53, -11.71, 3.48], ["Ti", 5.8, -18.41, 5.78], ["Ti", 13.08, -9.2, -1.2], ["Ti", 14.54, -8.35, 1.16], ["Ti", 4.35, -9.21, -5.76], ["Ti", 7.26, -15.9, 10.35], ["Ti", 14.54, -6.7, 3.48], ["Ti", 13.08, -5.86, 5.77], ["Ti", 2.91, -6.69, -1.16], ["Ti", 11.61, -3.33, 5.76], ["Ti", 1.45, -4.19, -1.14], ["Ti", 4.35, -10.88, 15.0], ["Ti", 11.62, -1.66, 8.09], ["Ti", 15.96, -10.87, 1.14], ["Ti", 5.81, -11.71, -5.73]]}, "notes_on_the_results": {"doubts": ["In r²SCAN, PBEsol and LDA a higher range of η moves the value by over 20%."]}, "run_times": ["relaxations with the learned potential PET-MAD, and not DFT, 5 runs (57 to 198 atoms): 26 to 40 s each on 4 vCPUs (AMD EPYC, Intel Xeon).", "PBEsol relaxation, in VASP, 8 runs (192 to 198 atoms): 884 to 6,767 s each on 32 vCPUs (AMD EPYC, Intel Xeon).", "r²SCAN single point with optical matrix elements, in VASP, 6 runs (192 to 198 atoms): 3,721 to 5,923 s each on 32 vCPUs (AMD EPYC, Intel Xeon).", "PBEsol single point with optical matrix elements, in VASP, 6 runs (192 to 198 atoms): 2,459 to 5,968 s each on 32 vCPUs (AMD EPYC, Intel Xeon).", "LDA single point with optical matrix elements, in VASP, 6 runs (192 to 198 atoms): 2,189 to 5,663 s each on 32 vCPUs (AMD EPYC)."]}